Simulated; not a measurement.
{"formula": "Mn2GaCrO6", "space_group": "P1", "property": "altermagnetism and spin splitting", "method": {"name": "r²SCAN+U (U = 1.7 eV on Mn and 1 eV on Cr)", "program": "dft", "known_error": "Its classing of a given order agreed with a second analysis for all 137 antiferromagnets in our tests, so it is as sure as the calculated order and structure."}, "notes": ["The remaining notes are on the crystal's structure and ground state.", "In our tests on oxides, the gap in r²SCAN with a U missed measured ones by 0.5 eV on average, and was about as often too wide as too narrow.", "r²SCAN+U can choose the wrong magnetic order, or give one to a crystal that really has none."], "caution": "The crystal's structure or ground state is in some doubt; see the notes after the results.", "values": {"is_altermagnet": false, "largest_spin_moment_within_a_sphere_μB": 3.37}, "structure": {"cell": {"a": 4.979, "b": 5.032, "c": 5.335, "alpha": 64.53, "beta": 62.24, "gamma": 61.12}, "sites": [["Mn", "1a", 0, 0, 0], ["Mn", "1a", 0.4931, 0.5001, 0.5108], ["Ga", "1a", 0.1933, 0.2104, 0.3911], ["Cr", "1a", 0.693, 0.7009, 0.9131], ["O", "1a", 0.097, 0.4226, 0.6952], ["O", "1a", 0.28, 0.9275, 0.1903], ["O", "1a", 0.4078, 0.8046, 0.6984], ["O", "1a", 0.5839, 0.308, 0.2033], ["O", "1a", 0.8065, 0.0842, 0.7201], ["O", "1a", 0.8879, 0.5874, 0.2214]], "relaxed_in": "r²SCAN+U (U = 1.7 eV on Mn and 1 eV on Cr)", "starting_structure": "a calculated one from the Alexandria database"}, "ground_state": {"method": "r²SCAN+U", "program": "dft", "energy_above_hull_meV_per_atom": 60, "magnetic_order": "antiferromagnetic"}, "notes_on_the_results": {"notes": ["In the calculated order, spins are opposed in all of the Cr–Mn2 pairs at 2.72 Å and in all of the Cr–Mn1 pairs at 2.88 Å. An element's sites are numbered as they come in the structure. The real crystal's pattern can be another.", "It isn't an altermagnet, since a translation takes one spin's atoms to the other's, which makes the two spins' bands the same at every k-point. None of the orders that were searched is one.", "The remaining notes are on the crystal's structure and ground state.", "In rougher runs, whose k-points may differ, another magnetic order lies only 2.8 meV per Mn or Cr atom above the one that is given, and has a gap in r²SCAN+U that is about 0.7 eV narrower."]}}